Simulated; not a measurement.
{"material": "amorphous SiO₂/largely crystalline HfO₂ with an oxide layer of 50% Cs and 50% Te", "family": "dipole layers between amorphous silica and largely crystalline hafnia", "design": {"dopant": "Te", "codopant": "Cs", "share": 50}, "added_cations_1e14_per_cm2": {"Cs": 3.63, "Te": 3.63}, "method": "Learned potentials made this structure. NEP89 quenched the two films, and PET-MAD relaxed them, and then, with every mass set to 25 u, melted the middle of the stack at 5000 K, held it at 3200 K for 4.5 ps, cooled it to 1400 K in 9 ps and then to 100 K, and relaxed it. r²SCAN at 500 eV (PAW, Γ point, dipole correction) then relaxed it for up to 12 steps, towards 0.12 eV/Å. Atoms tagged 0 stayed where the potentials put them, and those tagged 2 moved as one body. The undoped stacks' and crystalline oxides' values were calculated beforehand in the DFT code, with the same PAW files. A threshold shift is the vacuum step of a blank, which is the same stack with a layer of HfO₂, less this stack's.", "check_against_measurements": "This method missed its check: for six elements, differences between mean shifts were 0.32 V off, where 0.25 was allowed and predicting no change gives 0.44. That supports a large change's direction, and not its size. The other quantities are unchecked. No measured shift was compared for Cs. No measured shift was compared for Te.", "limits": "There is no silicon channel, gate metal or fixed charge, and the layer was put at the interface by hand. The potentials have no explicit long-range electrostatics. PET-MAD's energies favour large dipoles more than r²SCAN's do, so it probably exaggerates differences between layers. The slab's free faces can set its gap. The melt's height is fixed by an assumed volume for each oxide, which the added thickness mostly repeats.", "note": "This is one small glass. Its step scatters from glass to glass by 0.6 to 1.2 V, depending on the layer, so only the mean of many is a prediction. A state's shares are as the DFT code divides it among the atoms, and another division would give other shares.", "zero_of_the_shifts": "The blank only adds HfO₂ to HfO₂, which should shift nothing, yet its vacuum step lies 0.26 ± 0.05 V from that of the stack with no layer, for an unknown cause. So the zero of these shifts is unsure by about that much, and those from the blank were mostly more negative than the measured ones.", "threshold_shift_of_all_cells_V": {"mean": -1.445, "standard_error": 0.093, "cells": 127, "mean_from_the_stack_with_no_layer": -1.183}, "r2SCAN": {"vacuum_step_hafnia_less_silica_eV": 0.96, "slab_gap_eV": 3.184, "highest_filled_state_shares": {"Si": 0.0, "O": 0.76, "Hf": 0.02, "Cs": 0.02, "Te": 0.2}, "lowest_empty_state_shares": {"Si": 0.0, "O": 0.47, "Hf": 0.02, "Cs": 0.03, "Te": 0.49}, "threshold_shift_V": -2.333, "largest_force_left_eV_per_angstrom": 0.231, "dopants": {"Cs": {"effective_coordination_number": 5.77, "oxygen_bond_angstrom": 3.04, "share_of_its_oxygens_on_Si": 0.41, "share_of_its_oxygens_on_Hf": 0.41}, "Te": {"effective_coordination_number": 2.8, "oxygen_bond_angstrom": 1.876, "share_of_its_oxygens_on_Si": 0.09, "share_of_its_oxygens_on_Hf": 0.55}}, "Si_O_Si_bridges": 47, "oxygens_on_one_Si": 2, "O_O_bonds": 0}, "structure_from_the_learned_potentials": {"cell_angstrom": [10.5, 10.5, 30.0], "elements": "Si Si Si O Si O Si O O O O Si Si Si Si O O Si O Si Si O O Si O Si O O Si O O Si O Si O Si Si O Si Si Si O O O O O O O O Si O O O O Si O O O O O O O O O O O O O O O O O O Hf Hf O O O O O O O O O Hf O O O O O O O O Hf O O O Hf O Hf O O Hf O Hf Hf Hf O O O Hf O O Hf Hf O O Hf O O Hf Hf O O O Hf Hf O O Hf Hf O Hf O O O O Hf Hf O O Hf O O O Cs Cs O Te Cs Te O O Te O Te Cs O O O O O", "tags": "101111000111011101011101101001101000010001110000010101001001000001010111211112112111222122212111221211221122222222112222112121111211212112121221111111111111111111", "positions_angstrom": [[3.024, 6.45, 11.357], [4.583, 10.281, 6.057], [5.833, 5.749, 11.017], [9.464, 10.278, 12.02], [10.17, 8.86, 11.946], [8.351, 3.902, 9.999], [7.96, 3.932, 8.443], [3.571, 0.845, 5.299], [2.392, 4.998, 7.561], [3.038, 10.453, 12.366], [5.865, 6.675, 9.665], [8.617, 6.361, 11.737], [2.43, 1.911, 5.816], [3.07, 1.251, 11.453], [4.63, 3.156, 10.312], [2.95, 0.828, 9.85], [4.439, 0.126, 7.66], [1.868, 3.833, 11.207], [9.932, 1.533, 7.316], [9.457, 3.702, 11.153], [8.518, 0.926, 11.343], [4.499, 6.014, 11.84], [4.771, 2.489, 8.838], [2.518, 9.037, 13.107], [5.812, 4.18, 10.625], [3.667, 1.329, 8.462], [3.031, 6.572, 9.727], [2.744, 3.464, 5.388], [8.448, 7.494, 6.614], [9.22, 7.64, 12.505], [0.324, 5.097, 17.332], [3.612, 7.319, 6.344], [1.981, 5.309, 11.912], [7.721, 10.218, 5.876], [0.664, 5.128, 5.695], [2.115, 6.365, 8.393], [6.062, 6.389, 8.083], [9.199, 2.322, 11.912], [2.249, 4.91, 5.936], [8.604, 1.15, 8.169], [9.87, 1.815, 5.712], [3.154, 3.849, 10.21], [0.638, 6.312, 9.001], [8.778, 6.627, 10.137], [9.361, 3.34, 5.374], [0.924, 1.578, 5.247], [7.606, 2.42, 7.984], [9.434, 7.773, 7.892], [8.337, 8.736, 5.574], [9.979, 7.359, 9.34], [4.711, 6.505, 7.222], [4.517, 2.019, 11.476], [7.852, 10.403, 7.488], [0.036, 8.496, 10.375], [9.651, 4.77, 6.118], [9.295, 4.494, 7.69], [0.436, 3.748, 10.49], [6.132, 10.405, 5.53], [3.072, 6.178, 5.288], [9.329, 4.976, 12.173], [4.128, 8.732, 5.758], [7.008, 7.414, 7.308], [8.808, 6.131, 5.784], [6.715, 4.896, 8.072], [2.352, 7.602, 7.354], [0.883, 9.012, 12.99], [8.712, 0.802, 5.132], [2.871, 7.906, 11.978], [2.51, 1.845, 7.443], [8.896, 0.854, 9.715], [7.032, 6.197, 11.986], [2.014, 2.389, 11.993], [8.652, 1.698, 24.794], [3.036, 6.966, 20.694], [8.428, 10.345, 20.714], [6.064, 4.969, 17.319], [10.252, 8.87, 17.44], [8.622, 3.449, 22.84], [8.489, 3.444, 16.565], [5.341, 8.546, 17.23], [0.967, 8.684, 24.868], [4.511, 8.63, 21.105], [9.788, 8.683, 21.155], [6.876, 6.893, 19.219], [4.776, 5.186, 23.324], [8.656, 8.69, 24.804], [8.619, 10.437, 22.848], [1.951, 5.213, 20.916], [5.896, 3.439, 23.028], [3.406, 1.69, 24.806], [8.625, 6.948, 22.838], [4.429, 3.485, 19.189], [0.652, 6.942, 23.039], [3.088, 3.477, 20.721], [1.725, 3.377, 19.173], [7.232, 5.173, 21.008], [3.408, 8.681, 24.794], [7.366, 6.939, 24.42], [9.734, 1.707, 21.272], [10.032, 5.194, 23.325], [7.508, 9.67, 18.643], [4.757, 10.49, 19.272], [7.36, 3.444, 24.42], [3.373, 6.92, 22.846], [8.311, 6.926, 20.746], [3.184, 10.444, 20.678], [10.032, 8.689, 23.337], [3.366, 10.443, 22.849], [3.367, 3.43, 22.84], [3.406, 5.177, 24.8], [10.033, 1.692, 23.332], [0.965, 1.692, 24.862], [0.963, 5.192, 24.858], [7.364, 10.441, 24.428], [5.775, 8.625, 19.388], [1.656, 6.974, 19.117], [0.644, 3.442, 23.042], [2.117, 10.437, 24.438], [6.217, 8.687, 24.852], [0.645, 10.439, 23.054], [8.382, 3.408, 20.728], [5.829, 5.161, 19.482], [6.211, 5.19, 24.85], [4.517, 1.765, 21.143], [8.653, 5.198, 24.791], [0.453, 5.2, 19.449], [5.67, 1.854, 19.387], [5.933, 1.996, 17.24], [7.236, 1.47, 20.626], [2.116, 6.934, 24.431], [0.487, 8.712, 19.424], [3.798, 6.219, 16.153], [4.775, 1.691, 23.33], [2.007, 1.681, 21.099], [6.213, 1.697, 24.853], [9.748, 5.158, 21.172], [7.196, 8.724, 20.958], [4.784, 8.685, 23.328], [0.571, 1.701, 19.703], [5.891, 10.44, 23.044], [9.662, 6.918, 19.288], [2.116, 3.438, 24.429], [5.898, 6.936, 23.029], [4.499, 5.252, 21.109], [9.846, 0.075, 19.344], [2.891, 3.584, 16.483], [0.308, 0.617, 15.14], [0.326, 3.62, 14.946], [8.379, 8.756, 17.112], [5.621, 9.488, 10.236], [6.563, 3.508, 16.314], [9.761, 3.366, 19.301], [4.295, 6.994, 19.015], [3.618, 7.752, 17.076], [6.967, 3.483, 19.261], [9.775, 4.805, 15.827], [5.766, 0.029, 14.448], [3.096, 8.987, 14.554], [7.028, 0.724, 11.711], [8.241, 10.06, 15.841], [1.822, 0.035, 19.126], [2.002, 8.736, 20.912]]}, "structure_after_r2SCAN": {"cell_angstrom": [10.5, 10.5, 30.0], "elements": "Si Si Si O Si O Si O O O O Si Si Si Si O O Si O Si Si O O Si O Si O O Si O O Si O Si O Si Si O Si Si Si O O O O O O O O Si O O O O Si O O O O O O O O O O O O O O O O O O Hf Hf O O O O O O O O O Hf O O O O O O O O Hf O O O Hf O Hf O O Hf O Hf Hf Hf O O O Hf O O Hf Hf O O Hf O O Hf Hf O O O Hf Hf O O Hf Hf O Hf O O O O Hf Hf O O Hf O O O Cs Cs O Te Cs Te O O Te O Te Cs O O O O O", "tags": "101111000111011101011101101001101000010001110000010101001001000001010111211112112111222122212111221211221122222222112222112121111211212112121221111111111111111111", "positions_angstrom": [[2.938, 6.477, 11.355], [4.583, 10.281, 6.057], [5.754, 5.832, 11.029], [8.959, 10.118, 11.933], [9.983, 8.906, 11.941], [8.294, 3.868, 10.006], [7.96, 3.932, 8.443], [3.571, 0.845, 5.299], [2.392, 4.998, 7.561], [3.011, 10.451, 12.302], [5.846, 6.706, 9.648], [8.569, 6.338, 11.717], [2.43, 1.911, 5.816], [3.005, 1.269, 11.421], [4.571, 3.172, 10.309], [2.94, 0.814, 9.827], [4.439, 0.126, 7.66], [1.797, 3.825, 11.212], [9.932, 1.533, 7.316], [9.384, 3.657, 11.176], [8.393, 0.96, 11.196], [4.453, 6.232, 11.856], [4.771, 2.489, 8.838], [2.326, 9.108, 12.99], [5.684, 4.262, 10.667], [3.667, 1.329, 8.462], [3.034, 6.549, 9.722], [2.744, 3.464, 5.388], [8.448, 7.494, 6.614], [9.284, 7.538, 12.506], [0.497, 5.113, 16.5], [3.612, 7.319, 6.344], [1.98, 5.284, 11.925], [7.721, 10.218, 5.876], [0.664, 5.128, 5.695], [2.115, 6.365, 8.393], [6.062, 6.389, 8.083], [9.176, 2.241, 11.891], [2.249, 4.91, 5.936], [8.604, 1.15, 8.169], [9.87, 1.815, 5.712], [3.069, 3.821, 10.181], [0.646, 6.353, 9.024], [8.77, 6.581, 10.12], [9.361, 3.34, 5.374], [0.924, 1.578, 5.247], [7.606, 2.42, 7.984], [9.434, 7.773, 7.892], [8.337, 8.736, 5.574], [9.956, 7.375, 9.352], [4.711, 6.505, 7.222], [4.418, 2.076, 11.504], [7.852, 10.403, 7.488], [-0.077, 8.55, 10.377], [9.651, 4.77, 6.118], [9.295, 4.494, 7.69], [0.353, 3.805, 10.513], [6.132, 10.405, 5.53], [3.072, 6.178, 5.288], [9.152, 4.911, 12.193], [4.128, 8.732, 5.758], [7.008, 7.414, 7.308], [8.808, 6.131, 5.784], [6.715, 4.896, 8.072], [2.352, 7.602, 7.354], [0.712, 9.323, 12.901], [8.712, 0.802, 5.132], [2.542, 7.918, 11.903], [2.51, 1.845, 7.443], [9.038, 0.862, 9.67], [6.977, 6.28, 11.968], [1.91, 2.355, 11.942], [8.756, 1.75, 23.925], [3.152, 7.005, 19.846], [8.551, 10.405, 19.884], [6.124, 5.085, 16.443], [10.403, 8.809, 16.577], [8.726, 3.5, 21.97], [8.589, 3.641, 15.67], [5.229, 8.554, 16.312], [1.071, 8.736, 23.998], [4.625, 8.694, 20.199], [9.892, 8.734, 20.29], [6.977, 6.928, 18.334], [4.88, 5.238, 22.455], [8.76, 8.742, 23.934], [8.723, 10.489, 21.978], [2.057, 5.236, 20.077], [6.0, 3.491, 22.158], [3.51, 1.742, 23.937], [8.729, 7.0, 21.969], [4.523, 3.535, 18.303], [0.756, 6.994, 22.169], [3.203, 3.517, 19.863], [1.824, 3.414, 18.322], [7.328, 5.237, 20.145], [3.512, 8.733, 23.925], [7.47, 6.991, 23.551], [9.838, 1.751, 20.404], [10.136, 5.246, 22.456], [7.595, 9.518, 17.488], [4.892, 10.558, 18.347], [7.464, 3.496, 23.551], [3.477, 6.972, 21.977], [8.392, 6.989, 19.874], [3.32, 10.486, 19.794], [10.136, 8.741, 22.468], [3.47, 10.495, 21.98], [3.471, 3.482, 21.971], [3.51, 5.229, 23.931], [10.137, 1.744, 22.463], [1.069, 1.744, 23.993], [1.067, 5.244, 23.989], [7.468, 10.493, 23.559], [5.845, 8.64, 18.415], [1.735, 6.994, 18.317], [0.748, 3.494, 22.172], [2.221, 10.489, 23.568], [6.321, 8.739, 23.982], [0.749, 10.491, 22.185], [8.478, 3.469, 19.85], [5.908, 5.228, 18.639], [6.315, 5.242, 23.98], [4.643, 1.813, 20.256], [8.757, 5.25, 23.922], [0.57, 5.232, 18.631], [5.78, 1.924, 18.503], [6.135, 2.118, 16.324], [7.357, 1.508, 19.696], [2.22, 6.985, 23.562], [0.598, 8.755, 18.582], [3.733, 6.308, 15.161], [4.879, 1.743, 22.461], [2.127, 1.714, 20.24], [6.317, 1.748, 23.984], [9.841, 5.204, 20.299], [7.301, 8.824, 19.977], [4.888, 8.737, 22.458], [0.686, 1.739, 18.867], [5.995, 10.492, 22.174], [9.738, 6.961, 18.414], [2.22, 3.49, 23.56], [6.002, 6.988, 22.16], [4.598, 5.271, 20.268], [9.921, 0.121, 18.449], [3.039, 3.641, 15.653], [-0.027, 0.925, 15.184], [0.468, 3.725, 14.109], [8.571, 8.417, 16.229], [5.448, 9.432, 10.414], [6.667, 3.674, 15.423], [9.855, 3.396, 18.426], [4.405, 6.971, 18.193], [3.507, 7.779, 16.179], [7.062, 3.559, 18.387], [9.965, 4.948, 14.993], [5.818, 0.022, 14.235], [2.987, 8.978, 14.405], [6.844, 1.045, 11.247], [8.409, 9.498, 14.759], [1.928, 0.088, 18.249], [2.118, 8.799, 20.032]]}, "run_times": ["melt and quench of 2 cells with the learned potential PET-MAD, 64 runs (162 atoms): 2,031 to 5,428 s each on 4 vCPUs (AMD EPYC, Intel Xeon).", "r²SCAN relaxation, 127 runs (162 atoms): 138 to 1,164 s each on 16 vCPUs (AMD EPYC, Intel Xeon).", "HSE06 single point, 4 runs (162 atoms): 661 to 1,314 s each on 16 vCPUs (AMD EPYC, Intel Xeon)."]}